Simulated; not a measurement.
{"formula": "Pd9PtAu2", "space_group": "P4/mmm", "property": "electric field gradients and quadrupole couplings", "method": {"name": "r²SCAN", "program": "our DFT code", "known_error": "These runs use our DFT code's usual PAW data, as the ground state did."}, "notes": ["The gradients are for atoms at rest. Vzz is the tensor's principal value of largest size. A coupling is the size of eQVzz/h, for the isotope's tabulated quadrupole moment Q (Stone, IAEA, INDC(NDS)-0833, 2021). A site's number counts its element's sites in the structure's order.", "Spin–orbit coupling is left out, which can move the gradients at and beside Pt and Au. In our tests it moved some heavy elements' by next to nothing, and Bi's in Bi₂Se₃ by over half.", "We haven't compared a gradient at Pt with measurement, so the known error doesn't cover it.", "The gradients are those of the magnetic state, whose order, uneven filling of the orbitals or slight distortion can give a site a gradient or an asymmetry that the structure's symmetry forbids. Where it makes a site's atoms differ, the largest is given. An NQR line leaves out the hyperfine field of that order, which would split it.", "The remaining notes are on the crystal's structure and ground state.", "The magnetic orders were compared without spin–orbit coupling, which is strong on Pt, and can change which is lowest."], "caution": "Some of these results are doubtful; see the notes after them.", "values": {"sites": {"Pd1": {"Vzz_1e21_V_per_m2": -1.38, "asymmetry": 0.0, "isotope": "105Pd", "quadrupole_coupling_size_MHz": 22.1, "highest_NQR_line_MHz": 6.63}, "Pd2": {"Vzz_1e21_V_per_m2": 2.29, "asymmetry": 0.43, "isotope": "105Pd", "quadrupole_coupling_size_MHz": 36.5, "highest_NQR_line_MHz": 10.6}, "Pd3": {"Vzz_1e21_V_per_m2": 2.36, "asymmetry": 0.0, "isotope": "105Pd", "quadrupole_coupling_size_MHz": 37.7, "highest_NQR_line_MHz": 11.3}, "Pd4": {"Vzz_1e21_V_per_m2": -0.15, "asymmetry": 0.68, "isotope": "105Pd", "quadrupole_coupling_size_MHz": 2.38, "highest_NQR_line_MHz": 0.664}, "Pt": {"Vzz_1e21_V_per_m2": 1.13, "asymmetry": 0.0}, "Au": {"Vzz_1e21_V_per_m2": 1.16, "asymmetry": 0.0, "Vzz_axis": "along c", "isotope": "197Au", "quadrupole_coupling_size_MHz": 15.4, "highest_NQR_line_MHz": 7.68}}}, "structure": {"cell": {"a": 3.948, "c": 11.845}, "sites": [["Pd", "1a", 0, 0, 0], ["Pd", "2e", 0, 0.5, 0.5], ["Pd", "2g", 0, 0, 0.3317], ["Pd", "4i", 0, 0.5, 0.1629], ["Pt", "1c", 0.5, 0.5, 0], ["Au", "2h", 0.5, 0.5, 0.3316]], "relaxed_in": "r²SCAN", "starting_structure": "a calculated one from the Alexandria database"}, "ground_state": {"method": "r²SCAN", "program": "our DFT code", "energy_above_hull_meV_per_atom": 6, "magnetic_order": "ferromagnetic"}, "notes_on_the_results": {"notes": ["At Au, a coarser mesh of k-points changes the gradient by 9%.", "By Löwdin's projections in our DFT code, Au's d orbitals hold 9.71 electrons, and dxy + dx²−y² − (dxz + dyz)/2 − dz² is +0.01, with z along the axis of Vzz. These counts move charge from anions to cations, so they compare only between sites with like neighbours, and to about 0.03 electron. A positive imbalance makes Vzz more positive, but uneven p orbitals, which aren't counted, often outweigh it.", "The gradient at Pd1, Pd2, Pd3, Pd4 and Pt is what is left of large parts that cancel. In our repeats of gradients over 0.3 × 10²¹ V/m² that passed our other checks, our DFT code's and VASP's sizes differed by over a quarter at 3 of 36 sites of Pd.", "The gradient at Au is less sure than the known error says. Those of linear gold(I) were 11 to 38% too small, and those of square-planar gold(III) up to 1.9 mm/s off, most of all where the measured one is near zero.", "At Pd1, Pd2, Pd3, Pd4 and Pt, a coarser mesh of k-points may change the gradient by up to a quarter, or by 0.04 × 10²¹ V/m² where it is small.", "The remaining notes are on the crystal's structure and ground state.", "DFT often gives a metal weak moments that the real one lacks, so this one's may not be real."]}, "run_times": {"this_property": ["Our DFT code, r²SCAN single point with electric field gradients (12 atoms, 1,014 k-points, spin-polarised): 51 s on 16 vCPUs (Intel Xeon).", "Our DFT code, r²SCAN single point with electric field gradients on a coarser k-mesh as a check (12 atoms, 486 k-points, spin-polarised): 2.6 min on 4 vCPUs (Intel Xeon).", "Our DFT code, r²SCAN single point (12 atoms, 486 k-points, spin-polarised): 50 s on 16 vCPUs (AMD EPYC).", "Together these used 38 vCPU-minutes."]}}